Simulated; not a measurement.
{"formula": "Sr2PtIrN2", "space_group": "Pmmm", "property": "optical response and colour of a metal", "method": {"name": "r²SCAN", "program": "dft", "known_error": "In our tests on 21 metals, its reflectance near 633 nm missed the measured one by 4 percentage points in the median, but by 19 to 28 in copper, TiN and AuAl₂, and in an earlier test by 38 in VN."}, "notes": ["The spectrum is that of independent particles, without local fields or spin–orbit coupling. The free electrons' damping isn't calculated, but taken as 0.1 eV. The transitions between bands are smeared by 0.1 eV, and their lifetimes, which would smooth peaks and dips, are left out.", "The lowest plasmon is taken as the first energy at which ε₁ rises through zero with an ε₂ under 2, or under 5 if that zero is sharp. The strongest peak of energy loss can lie far higher. Over 8 eV ε₁ often grazes zero, so the plasmon can be many eV wide, and another zero could have counted. Its energy hasn't been tested against measurement."], "structure": {"cell": {"a": 3.757, "b": 3.818, "c": 7.815}, "sites": [["Sr", "2q", 0, 0, 0.2522], ["Pt", "1f", 0.5, 0.5, 0], ["Ir", "1h", 0.5, 0.5, 0.5], ["N", "1b", 0.5, 0, 0], ["N", "1g", 0, 0.5, 0.5]], "relaxed_in": "r²SCAN", "starting_structure": "a calculated one from the Open Quantum Materials Database"}, "values": {"unscreened_plasma_energy_of_free_electrons_eV": 5.17, "least_unscreened_plasma_energy_over_polarisations_eV": 1.41, "polarisation_of_plasmon_and_onset": "along a", "lowest_plasmon_eV": 13.51, "interband_onset_eV": null, "reflectance_percent": {"450 nm": 33, "550 nm": 36, "633 nm": 51, "650 nm": 52}, "permittivity_at_633_nm": {"ε1": -0.68, "ε2": 4.4}, "dip_in_reflectance": {"wavelength_nm": 500, "reflectance_percent": 32}, "interband_ε2": {"0.5 eV": 22, "0.75 eV": 12, "1 eV": 7.9, "1.25 eV": 6.9, "1.5 eV": 4.4, "2 eV": 4.0, "3 eV": 6.1, "5 eV": 3.1}, "plasmonic_quality_−ε1/ε2_at_633_nm": 0.15, "colour_CIELAB": {"L*": 69, "a*": 12, "b*": 7, "C*": 14}, "sunlight_absorbed_by_an_opaque_piece_percent": 46, "daylight_through_a_10_nm_film_percent": 55, "width_of_hyperbolic_range_eV": 1.6, "absorption_of_a_small_sphere_in_water_um2_per_um3": {"400 to 700 nm": 29, "700 to 1350 nm": 5.1}, "mean_interband_ε2_from_800_to_2500_nm": 9.8}, "ground_state": {"method": "r²SCAN", "program": "dft", "energy_above_hull_meV_per_atom": 0, "magnetic_order": "none"}, "notes_on_the_results": {"notes": ["A reflectance is a flat surface's at normal incidence, and the colour is that of its mirror reflection in daylight. They and ε are means over polarisations. The film is free-standing, and the sunlight is AM1.5G. The sphere is far smaller than the wavelength, and a value for a range is a mean over photon energy. The dip is the lowest clear local minimum from 390 to 750 nm, and its place is only rough.", "The crystal is so anisotropic that the film is calculated from the whole tensor of ε, and not from its mean. The film's value is the daylight that passes through flat grains which are much wider than the wavelength, averaged over all their orientations, for unpolarised light that falls face on. A single crystal 10 nm thick would pass 50 to 61%, depending on its orientation. A film whose grains are far smaller than its thickness would pass 55%, by Bruggeman's effective medium. We haven't tested either model of the grains against a measured film, and grains of a size between them can give a value outside both.", "The free electrons' plasma energy is 5.17 eV (6.5 along a, 6.0 along b and 1.4 along c). The plasmon is given for light polarised along a, where the crystal conducts best. That polarisation's ε₁ first rises through zero at 2.94 eV, but with an ε₂ of 4.7 that is too damped to count as a plasmon. With such a loss a zero counts only if its width is under a fifth of its energy, and this one's width is 2.73 eV. The lowest zero that is sharp, or has little loss, is the plasmon at 13.51 eV.", "Up to 8 eV, the mean ε₂ of the transitions between bands has local peaks of 23 at 0.4 eV, 8.2 at 3.6 eV and 4.1 at 6.0 eV. For light polarised along a, the ε₂ of the transitions between bands is already over 1 at 0.3 eV, the lowest energy that is looked at, so no onset is given. A clear window, in which it stays under 1 just above the plasmon, is looked for only where the plasmon lies under 5 eV.", "At 633 nm, by axis, ε is −4.3 + 4.3i along a, −6.7 + 4.7i along b and 8.9 + 4.2i along c. Depending on the polarisation, it reflects 58% along a, 68% along b and 28% along c, a contrast of 40 points.", "Between 0.5 and 5 eV, a small sphere of it in water absorbs with its most prominent peak at 4.52 eV, where its cross-section for each volume is 61 μm² per μm³ and ε is −0.04 + 3.4i for the polarisation that absorbs most. The sphere's plasmon needs ε₁ near −3.5 and a small ε₂.", "From 0.53 eV to 2.13 eV the crystal is hyperbolic: ε₁ is negative for one polarisation and positive for another, and in both larger in size than ε₂. The loss matters least at 1.00 eV, where ε is −43 + 9.4i along a, −33 + 19i along b and 8.8 + 3.6i along c. Its lower end is set by the positive ε₁, and just beyond it ε is 3.9 + 4.0i along c. Its upper end is set by the negative ε₁, and just beyond it ε is −3.4 + 3.5i along b."]}, "run_times": {"this_property": ["r²SCAN single point with independent-particle optics (6 atoms, 512 k-points, 88 bands, k·p interpolation between the k-points): 68 s on 4 vCPUs (AMD EPYC)."]}}